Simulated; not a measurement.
{"formula": "YMg", "space_group": "Pm-3m", "property": "the elastic constants, and the bulk, shear and Young's moduli", "method": {"name": "small strains, starting from the crystal as relaxed in PBE", "program": "our DFT code", "run_in": "PBE", "as_run": ["Our DFT code strained the relaxed crystal, in PBE."], "in_general": "The cell is strained slightly along each independent direction, its atoms are relaxed, and the elastic constants are read from the stresses, in the ground state's own method and magnetic order. The moduli are Hill's means for a dense polycrystal at 0 K. They say how a perfect crystal gives at first, and nothing of when it yields or breaks. Our DFT code, VASP or ABINIT gives the forces and stresses, and our own scripts fit the constants to them. Outside our DFT code they also relax the atoms, and they correct VASP's stress for its cutoff."}, "notes": ["Our DFT code strained the relaxed crystal, in PBE."], "caution": "Some of these results are doubtful; see the notes after them.", "structure": {"cell": {"a": 3.803}, "sites": [["Y", "1a", 0, 0, 0], ["Mg", "1b", 0.5, 0.5, 0.5]], "relaxed_in": "PBE", "starting_structure": "a measured one from the Crystallography Open Database"}, "values": {"bulk_modulus_in_GPa": 41, "shear_modulus_in_GPa": 21, "Young's_modulus_in_GPa": 54}, "notes_on_the_results": {"notes": ["Elastic constants in GPa (atoms relaxed under strains of about 2%): C₁₁ = 52.7, C₁₂ = 35.6, C₄₄ = 38.0.", "A polycrystal, by Hill's mean: bulk modulus 41.3 GPa, shear modulus 21.1 GPa, Young's modulus 54.1 GPa, Poisson's ratio 0.28. The crystal is so anisotropic that the mean is only a rough guide, since Reuss's and Voigt's bounds put the shear modulus between 15.9 and 26.2 GPa."]}, "run_times": {"this_calculation": ["Our DFT code, PBE relaxation in a fixed cell for the elastic constants, 2 runs (2 atoms, 22×22×22 k-mesh, 1 step): 4 to 7 s each on 16 vCPUs."]}}